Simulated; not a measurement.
{"material": "amorphous Al₆₁Mg₂₃Ca₁₆ oxynitride with 47% N", "nominal_atomic_percent": {"Al": 29.66, "Ca": 7.78, "Mg": 11.18, "N": 24.15, "O": 27.23}, "how_its_cells_were_made": "The learned potential PET-MAD-S 1.6 cooled 6 melts of about 101 atoms (starting temperature 3200 to 3700 K) at 70 to 81 K/ps, with its pressure corrected to DFT's, to 45% of their starting temperature, and then to 300 K in a few ps. VASP, in r²SCAN+rVV10 without spin, then relaxed each glass's atoms and volume at 0 K. Springs kept the hot anions from pairing. So fast a quench leaves more disorder than a real glass has, and the composition may really crystallise or unmix.", "cell": "Number 5 of 6. One cell's values scatter about the glass's.", "atoms_in_the_cell": {"Al": 30, "Ca": 8, "Mg": 11, "N": 24, "O": 28}, "structure": {"method": "A learned potential's quench, last relaxed in r²SCAN+rVV10 by our DFT code.", "cubic_cell_side_angstrom": 10.62, "positions_angstrom": {"Al": [[2.54, 10.0, 1.82], [9.46, 5.55, 8.33], [1.1, 7.82, 8.2], [6.79, 5.31, 9.24], [3.35, 9.02, 7.18], [1.43, 4.52, 1.77], [4.35, 6.37, 7.98], [10.2, 8.67, 10.23], [3.17, 1.93, 5.56], [8.98, 6.06, 0.93], [10.21, 5.22, 4.62], [6.45, 2.71, 9.81], [5.2, 3.58, 7.12], [2.06, 4.23, 4.72], [5.39, 7.77, 4.99], [7.35, 5.53, 5.72], [2.8, 9.61, 10.0], [8.78, 8.05, 4.55], [9.13, 0.89, 9.7], [3.95, 1.28, 8.53], [6.68, 4.06, 1.79], [4.62, 4.42, 4.21], [0.91, 9.46, 5.47], [8.05, 8.99, 1.48], [6.76, 7.43, 7.68], [7.15, 3.05, 4.62], [5.01, 9.3, 2.22], [3.2, 9.76, 4.48], [1.76, 1.96, 10.38], [9.04, 9.48, 7.4]], "Ca": [[4.54, 1.95, 2.1], [1.72, 4.44, 7.75], [1.44, 1.73, 3.36], [8.94, 0.45, 4.3], [5.86, 9.68, 9.76], [4.86, 6.47, 0.76], [6.02, 0.21, 6.42], [0.87, 1.26, 7.32]], "Mg": [[2.23, 6.79, 5.72], [3.14, 6.91, 3.21], [6.8, 6.59, 2.95], [9.55, 3.53, 10.16], [0.3, 8.12, 2.89], [9.31, 3.47, 2.92], [8.41, 3.12, 7.0], [4.04, 3.65, 10.01], [1.11, 6.45, 0.04], [0.01, 0.41, 1.2], [7.77, 1.24, 1.55]], "N": [[1.97, 0.42, 5.24], [4.96, 1.71, 9.99], [8.03, 2.1, 10.38], [2.8, 7.29, 7.65], [3.85, 10.04, 8.59], [5.97, 4.33, 0.1], [3.32, 5.58, 4.66], [5.04, 7.74, 3.1], [9.65, 9.29, 5.67], [5.96, 4.2, 5.51], [4.49, 1.86, 6.85], [3.46, 2.91, 3.98], [1.91, 8.31, 4.36], [4.47, 9.25, 5.69], [7.22, 7.2, 4.83], [5.77, 6.96, 9.2], [0.68, 4.13, 3.41], [2.07, 0.34, 0.39], [3.84, 10.53, 2.93], [6.89, 2.52, 2.84], [4.07, 4.59, 8.21], [8.65, 4.24, 4.98], [7.91, 6.0, 7.46], [9.11, 9.99, 0.23]], "O": [[2.38, 3.27, 0.81], [7.27, 9.17, 7.68], [0.46, 6.19, 8.76], [9.88, 6.81, 3.9], [2.4, 6.04, 1.48], [6.75, 3.54, 8.2], [9.88, 3.81, 8.16], [0.92, 9.9, 2.46], [9.36, 0.51, 8.0], [5.51, 5.01, 2.73], [8.54, 5.42, 9.92], [9.74, 1.57, 2.52], [6.52, 9.96, 1.46], [3.8, 8.91, 0.77], [2.36, 2.2, 8.77], [7.61, 7.3, 1.24], [5.4, 6.9, 6.6], [8.24, 4.9, 2.05], [1.77, 2.99, 6.05], [10.2, 7.43, 0.9], [7.65, 1.68, 5.68], [1.4, 8.44, 9.93], [1.41, 9.34, 7.2], [0.8, 5.45, 5.87], [0.01, 1.81, 10.22], [9.9, 8.39, 8.52], [8.74, 9.14, 3.09], [0.01, 4.83, 0.71]]}}, "density": {"method": "The volume that VASP's r²SCAN+rVV10 gave after the learned potential's quench.", "known_error": "It was 4% from the measured density (root mean square) in 45 oxide glasses and dense films.", "g_per_cm3": 3.02}, "thermal_conductivity": {"method": "Calculated by the harmonic theory of Allen and Feldman, in r²SCAN+rVV10 without spin, by our plane-wave PAW DFT code. That relaxed the cell's atoms again at its volume, to 0.003 eV/Å, and found its force constants by perturbation theory, at 500 eV and Γ. They were interpolated to 4×4×4 wavevectors, with the long-ranged forces of the Born charges. A mode's diffusivity sums its couplings to the others by the heat flux, and we gave that sum's delta function a Gaussian's standard deviation of 1.4 meV, which is four spacings of the lower half of the modes. The modes have Bose–Einstein statistics, and the structure is frozen at every temperature. Anharmonicity, the long free paths of sound waves, any electrons' heat and a film's interfaces are left out.", "known_error": "It usually reads low, and it failed its check on films. For about 55 bulk oxide glasses at room temperature, it gave a median 0.8 of the measured value, and 0.65 to 1.1 for eight in ten. About a quarter of those were measured as diffusivities, which we multiplied by our own heat capacities. For 19 oxide and nitride films the median was 0.8 too, but that range was 0.5 to 1.6, and it predicted the changes between one laboratory's films no better than assuming none. In–Zn and In–Ga–Zn oxides read 0.45 to 0.75, and no oxide of Hf or Zr could be checked. Other temperatures are nearly unchecked, and the cold values can be much lower still, as Si₃N₄'s was at 100 K.", "cautions": ["Some of these results are doubtful; see the notes after them."], "at_300_k_w_per_m_k": 1.29, "along_x_y_and_z_at_300_k_w_per_m_k": [1.34, 1.25, 1.28], "by_temperature_w_per_m_k": {"100 K": 0.537, "150 K": 0.822, "200 K": 1.03, "250 K": 1.18, "300 K": 1.29, "400 K": 1.43, "500 K": 1.5, "600 K": 1.55}, "notes_on_the_results": {"cautions": ["In this cell, halving or doubling the Gaussian changes the value at 100 K by 10%."]}}, "dielectric_response": {"method": "Perturbation theory in r²SCAN+rVV10 by our DFT code, on a shifted 2×2×2 mesh, with the ions' part from the harmonic modes at Γ. One soft mode can dominate that part in a cell.", "known_error": "These weren't themselves checked against measurements. In 356 oxide cells both constants were a median 2% above those of a method in VASP, whose static constant erred by about 25% against measured oxides. That one was 1.6 to 1.8 times too high for five of nine films with much La or Zr, and only 0.4 to 0.6 of the four highest measured constants, those of Nb₂O₅, SrTa₂O₆, LaLuO₃ and a bismuth borate.", "electronic_dielectric_constant": 3.68, "static_dielectric_constant": 13.5, "mean_born_charges_e": {"Al": 2.5, "Ca": 2.38, "Mg": 1.94, "N": -2.38, "O": -2.08}}, "run_times": ["r²SCAN+rVV10 relaxation, perturbation theory with a field and Allen–Feldman sums in our DFT code (101 atoms): 447 s on 16 vCPUs (AMD EPYC)."]}